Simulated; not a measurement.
{"material": "amorphous SiO₂/largely crystalline HfO₂ with an oxide layer of 75% Mg and 25% Ta", "family": "dipole layers between amorphous silica and largely crystalline hafnia", "design": {"dopant": "Mg", "codopant": "Ta", "share": 25}, "added_cations_1e14_per_cm2": {"Mg": 5.44, "Ta": 1.81}, "method": "Learned potentials made this structure. NEP89 quenched the two films, and PET-MAD relaxed them, and then, with every mass set to 25 u, melted the middle of the stack at 5000 K, held it at 3200 K for 4.5 ps, cooled it to 1400 K in 9 ps and then to 100 K, and relaxed it. r²SCAN at 500 eV (PAW, Γ point, dipole correction) then relaxed it for up to 12 steps, towards 0.12 eV/Å. Atoms tagged 0 stayed where the potentials put them, and those tagged 2 moved as one body. The undoped stacks' and crystalline oxides' values were calculated beforehand in the DFT code, with the same PAW files. A threshold shift is the vacuum step of a blank, which is the same stack with a layer of HfO₂, less this stack's.", "check_against_measurements": "This method missed its check: for six elements, differences between mean shifts were 0.32 V off, where 0.25 was allowed and predicting no change gives 0.44. That supports a large change's direction, and not its size. The other quantities are unchecked.", "limits": "There is no silicon channel, gate metal or fixed charge, and the layer was put at the interface by hand. The potentials have no explicit long-range electrostatics. PET-MAD's energies favour large dipoles more than r²SCAN's do, so it probably exaggerates differences between layers. The slab's free faces can set its gap. The melt's height is fixed by an assumed volume for each oxide, which the added thickness mostly repeats.", "note": "This is one small glass. Its step scatters from glass to glass by 0.6 to 1.2 V, depending on the layer, so only the mean of many is a prediction. A state's shares are as the DFT code divides it among the atoms, and another division would give other shares.", "zero_of_the_shifts": "The blank only adds HfO₂ to HfO₂, which should shift nothing, yet its vacuum step lies 0.26 ± 0.05 V from that of the stack with no layer, for an unknown cause. So the zero of these shifts is unsure by about that much, and those from the blank were mostly more negative than the measured ones.", "threshold_shift_of_all_cells_V": {"mean": -0.267, "standard_error": 0.081, "cells": 128, "mean_from_the_stack_with_no_layer": -0.003}, "r2SCAN": {"vacuum_step_hafnia_less_silica_eV": 1.182, "slab_gap_eV": 2.819, "highest_filled_state_shares": {"O": 0.96, "Si": 0.0, "Hf": 0.04, "Mg": 0.0, "Ta": 0.0}, "lowest_empty_state_shares": {"O": 0.53, "Si": 0.19, "Hf": 0.08, "Mg": 0.03, "Ta": 0.17}, "threshold_shift_V": -2.79, "largest_force_left_eV_per_angstrom": 0.117, "dopants": {"Mg": {"effective_coordination_number": 3.94, "oxygen_bond_angstrom": 2.011, "share_of_its_oxygens_on_Si": 0.62, "share_of_its_oxygens_on_Hf": 0.75}, "Ta": {"effective_coordination_number": 4.86, "oxygen_bond_angstrom": 1.919, "share_of_its_oxygens_on_Si": 0.22, "share_of_its_oxygens_on_Hf": 0.67}}, "Si_O_Si_bridges": 38, "oxygens_on_one_Si": 21, "O_O_bonds": 0}, "structure_from_the_learned_potentials": {"cell_angstrom": [10.5, 10.5, 28.0], "elements": "O O O Si O Si O Si O O O Si Si O Si O Si O O Si O O O Si Si O O O Si Si O Si O Si O Si O Si O Si O O Si O Si O O O O Si O O O O O O O O O O Si O Si O Si O O O O O Si O Hf Hf O Hf O O O O O O Hf O Hf Hf O Hf O Hf O O O O O Hf Hf Hf O O Hf O Hf O O O O Hf Hf O O O Hf O O O Hf O O Hf O O O Hf O O O O O O Hf O Hf O O O Hf O O Hf O O Hf O O O O Mg O Ta Mg Mg O O Mg Ta O O O Mg O Mg O", "tags": "1110100110100011111010010000001110010101011001001011010100111100100011102221121221221211112211121112121211212121221211222122212121112122121212211111111111111111111", "positions_angstrom": [[2.785, 5.855, 9.852], [8.471, 7.294, 10.841], [4.641, 0.359, 9.726], [3.048, 6.274, 8.3], [5.866, 6.099, 9.869], [3.704, 4.766, 5.835], [3.866, 1.414, 7.345], [7.149, 8.142, 11.176], [9.928, 4.964, 11.219], [5.513, 8.206, 5.22], [8.364, 8.645, 14.338], [8.765, 9.824, 6.153], [5.03, 0.634, 8.162], [2.208, 0.648, 5.396], [3.455, 10.243, 10.934], [7.358, 9.685, 11.67], [5.676, 7.334, 8.846], [0.481, 7.414, 11.622], [8.248, 1.308, 9.803], [8.962, 6.721, 6.344], [5.632, 7.701, 14.944], [8.94, 5.704, 7.624], [10.147, 10.12, 5.308], [2.775, 5.417, 13.534], [7.987, 1.631, 8.139], [7.657, 6.452, 5.373], [0.04, 3.918, 8.781], [5.44, 9.821, 7.27], [5.764, 9.775, 5.664], [8.961, 4.293, 8.42], [2.177, 0.468, 11.72], [9.876, 5.816, 16.272], [1.373, 1.594, 8.748], [3.611, 1.467, 5.745], [2.461, 5.691, 5.232], [6.329, 4.621, 10.283], [8.666, 0.412, 7.342], [9.607, 0.858, 10.689], [1.766, 6.825, 7.479], [1.201, 10.472, 8.883], [6.324, 6.992, 7.417], [6.676, 4.327, 11.822], [3.4, 4.497, 10.634], [6.371, 1.542, 8.212], [6.106, 6.777, 5.812], [0.215, 7.115, 15.722], [8.414, 3.063, 7.49], [5.112, 5.533, 5.409], [2.393, 9.665, 9.648], [1.471, 6.856, 5.87], [6.358, 8.49, 9.742], [10.33, 10.266, 9.74], [4.819, 0.511, 5.068], [3.578, 5.025, 12.146], [8.879, 8.308, 6.749], [4.831, 3.882, 10.1], [3.632, 4.993, 7.455], [3.628, 3.132, 5.422], [7.104, 1.684, 12.529], [10.46, 2.242, 10.833], [9.686, 6.481, 11.666], [6.356, 7.447, 12.431], [1.202, 9.896, 5.815], [1.726, 8.403, 5.335], [5.152, 7.765, 16.509], [1.096, 9.805, 7.419], [4.09, 7.516, 8.498], [7.354, 10.024, 5.336], [9.62, 0.383, 12.248], [2.247, 3.419, 10.374], [0.906, 2.868, 9.67], [10.402, 6.494, 5.602], [4.168, 9.482, 22.498], [9.424, 9.477, 22.51], [5.314, 0.729, 22.932], [7.359, 9.381, 18.46], [1.33, 4.236, 19.275], [0.388, 2.477, 21.113], [0.035, 4.372, 15.905], [5.64, 5.981, 21.113], [5.31, 4.232, 22.927], [0.683, 9.535, 14.339], [4.164, 5.979, 22.497], [8.17, 2.477, 20.927], [1.024, 0.683, 13.312], [1.506, 0.729, 21.395], [3.527, 7.729, 16.511], [7.392, 6.771, 14.218], [8.97, 0.51, 15.248], [7.549, 6.133, 18.078], [0.391, 9.479, 21.115], [8.166, 5.981, 20.926], [1.522, 0.767, 19.203], [3.426, 4.709, 14.842], [6.983, 0.771, 19.157], [1.5, 7.728, 21.391], [7.907, 10.463, 13.547], [2.1, 8.306, 15.266], [5.714, 6.261, 17.075], [2.874, 0.734, 22.87], [1.858, 3.265, 15.227], [0.068, 7.724, 22.925], [1.377, 2.571, 18.275], [5.31, 7.73, 22.928], [8.999, 6.207, 13.179], [7.012, 7.613, 19.292], [8.129, 0.73, 22.888], [9.602, 9.138, 15.974], [4.165, 2.479, 22.5], [1.16, 7.762, 19.267], [2.913, 5.976, 20.908], [1.077, 9.27, 16.817], [1.502, 4.227, 21.393], [2.919, 9.49, 20.91], [4.614, 0.573, 12.066], [5.646, 9.482, 21.118], [7.888, 2.533, 18.71], [7.116, 4.373, 19.019], [2.871, 4.23, 22.866], [9.422, 2.475, 22.51], [0.385, 5.976, 21.11], [8.206, 8.096, 17.03], [8.125, 7.73, 22.883], [6.756, 4.23, 21.409], [0.067, 4.226, 22.927], [2.789, 3.287, 17.001], [2.918, 2.477, 20.909], [0.236, 2.39, 13.972], [2.871, 7.731, 22.86], [0.806, 1.862, 16.383], [0.66, 9.555, 18.731], [5.733, 9.033, 17.328], [9.42, 5.975, 22.509], [7.577, 2.609, 16.755], [8.124, 4.228, 22.883], [8.174, 9.487, 20.927], [9.392, 2.455, 15.909], [0.072, 0.726, 22.93], [8.282, 5.822, 15.889], [6.76, 0.73, 21.412], [9.633, 5.876, 17.908], [5.644, 2.479, 21.119], [6.755, 7.73, 21.41], [3.496, 9.621, 14.355], [1.36, 4.682, 13.569], [7.683, 4.268, 9.471], [6.096, 10.445, 14.402], [5.002, 4.716, 15.905], [6.239, 5.028, 14.38], [6.742, 3.382, 13.472], [0.622, 5.958, 19.123], [6.363, 0.743, 10.934], [8.452, 3.377, 14.176], [9.345, 10.006, 18.002], [4.575, 8.096, 13.238], [4.475, 0.748, 13.925], [3.748, 8.735, 11.501], [5.276, 2.51, 14.383], [2.726, 1.658, 14.243], [10.063, 4.104, 12.976], [9.761, 2.611, 18.12], [2.132, 7.792, 10.888], [2.841, 7.036, 13.711]]}, "structure_after_r2SCAN": {"cell_angstrom": [10.5, 10.5, 28.0], "elements": "O O O Si O Si O Si O O O Si Si O Si O Si O O Si O O O Si Si O O O Si Si O Si O Si O Si O Si O Si O O Si O Si O O O O Si O O O O O O O O O O Si O Si O Si O O O O O Si O Hf Hf O Hf O O O O O O Hf O Hf Hf O Hf O Hf O O O O O Hf Hf Hf O O Hf O Hf O O O O Hf Hf O O O Hf O O O Hf O O Hf O O O Hf O O O O O O Hf O Hf O O O Hf O O Hf O O Hf O O O O Mg O Ta Mg Mg O O Mg Ta O O O Mg O Mg O", "tags": "1110100110100011111010010000001110010101011001001011010100111100100011102221121221221211112211121112121211212121221211222122212121112122121212211111111111111111111", "positions_angstrom": [[2.808, 5.84, 9.836], [8.479, 7.514, 10.75], [4.654, 0.446, 9.719], [3.048, 6.274, 8.3], [5.878, 6.139, 9.864], [3.704, 4.766, 5.835], [3.866, 1.414, 7.345], [7.144, 8.319, 11.12], [9.868, 5.141, 11.068], [5.513, 8.206, 5.22], [8.456, 8.834, 14.141], [8.765, 9.824, 6.153], [5.03, 0.634, 8.162], [2.208, 0.648, 5.396], [3.483, 10.361, 10.886], [7.3, 9.876, 11.589], [5.673, 7.363, 8.841], [0.474, 7.552, 11.533], [8.288, 1.383, 9.778], [8.962, 6.721, 6.344], [5.701, 7.898, 14.861], [8.94, 5.704, 7.624], [10.147, 10.12, 5.308], [2.833, 5.627, 13.346], [7.987, 1.631, 8.139], [7.657, 6.452, 5.373], [0.04, 3.918, 8.781], [5.44, 9.821, 7.27], [5.764, 9.775, 5.664], [8.961, 4.293, 8.42], [2.186, 0.595, 11.601], [10.018, 6.036, 16.103], [1.388, 1.614, 8.683], [3.611, 1.467, 5.745], [2.461, 5.691, 5.232], [6.358, 4.678, 10.295], [8.666, 0.412, 7.342], [9.641, 0.922, 10.641], [1.766, 6.825, 7.479], [1.234, 10.49, 8.871], [6.324, 6.992, 7.417], [6.681, 4.493, 11.848], [3.467, 4.498, 10.58], [6.371, 1.542, 8.212], [6.106, 6.777, 5.812], [0.312, 7.329, 15.489], [8.414, 3.063, 7.49], [5.112, 5.533, 5.409], [2.455, 9.726, 9.61], [1.471, 6.856, 5.87], [6.33, 8.563, 9.683], [10.356, 10.311, 9.718], [4.819, 0.511, 5.068], [3.701, 5.069, 12.062], [8.879, 8.308, 6.749], [4.902, 3.873, 10.067], [3.632, 4.993, 7.455], [3.628, 3.132, 5.422], [7.084, 1.877, 12.528], [10.526, 2.286, 10.802], [9.661, 6.654, 11.553], [6.4, 7.591, 12.376], [1.202, 9.896, 5.815], [1.726, 8.403, 5.335], [5.188, 7.917, 16.421], [1.096, 9.805, 7.419], [4.09, 7.516, 8.498], [7.354, 10.024, 5.336], [9.623, 0.493, 12.194], [2.317, 3.414, 10.309], [0.961, 2.884, 9.62], [10.402, 6.494, 5.602], [4.521, 9.807, 22.246], [9.778, 9.802, 22.258], [5.668, 1.054, 22.68], [7.411, 9.665, 18.173], [1.621, 4.57, 18.989], [0.742, 2.802, 20.862], [0.194, 4.607, 15.732], [5.993, 6.306, 20.861], [5.664, 4.557, 22.676], [0.772, 9.733, 14.167], [4.517, 6.303, 22.246], [8.524, 2.802, 20.675], [1.048, 0.896, 13.181], [1.859, 1.054, 21.144], [3.565, 7.798, 16.327], [7.453, 6.977, 14.197], [9.103, 0.719, 15.075], [7.706, 6.398, 17.901], [0.744, 9.804, 20.863], [8.519, 6.306, 20.675], [1.746, 1.04, 18.94], [3.452, 5.037, 14.704], [7.22, 1.051, 18.935], [1.854, 8.053, 21.14], [7.92, 10.651, 13.471], [2.16, 8.492, 15.129], [5.799, 6.464, 17.009], [3.228, 1.059, 22.619], [1.992, 3.498, 15.005], [0.421, 8.048, 22.674], [1.633, 2.862, 18.08], [5.663, 8.054, 22.677], [9.004, 6.35, 13.073], [7.275, 7.932, 19.064], [8.482, 1.054, 22.637], [9.718, 9.357, 15.793], [4.518, 2.803, 22.248], [1.416, 8.084, 19.02], [3.267, 6.3, 20.657], [1.198, 9.489, 16.629], [1.855, 4.552, 21.141], [3.273, 9.815, 20.658], [4.61, 0.763, 12.029], [5.999, 9.807, 20.867], [8.111, 2.808, 18.521], [7.342, 4.642, 18.821], [3.224, 4.555, 22.614], [9.776, 2.8, 22.258], [0.739, 6.301, 20.858], [8.188, 8.353, 16.702], [8.478, 8.055, 22.632], [7.109, 4.554, 21.157], [0.421, 4.551, 22.676], [3.098, 3.556, 16.747], [3.271, 2.802, 20.658], [0.293, 2.623, 13.836], [3.225, 8.056, 22.609], [1.035, 2.133, 16.214], [0.791, 9.848, 18.564], [5.698, 9.229, 17.222], [9.773, 6.3, 22.257], [7.752, 2.778, 16.576], [8.478, 4.553, 22.631], [8.528, 9.812, 20.676], [9.562, 2.671, 15.75], [0.425, 1.051, 22.678], [8.414, 5.989, 15.774], [7.113, 1.055, 21.161], [9.821, 6.199, 17.726], [5.998, 2.804, 20.868], [7.108, 8.055, 21.158], [3.564, 9.807, 14.287], [1.432, 4.862, 13.331], [7.678, 4.27, 9.463], [6.141, 10.596, 14.37], [4.813, 4.802, 16.038], [6.261, 5.2, 14.446], [6.761, 3.606, 13.534], [0.844, 6.282, 18.891], [6.334, 0.978, 10.94], [8.526, 3.605, 14.094], [9.467, 10.175, 17.764], [4.68, 8.304, 13.192], [4.538, 0.938, 13.884], [3.861, 8.894, 11.47], [5.289, 2.689, 14.415], [2.769, 1.857, 14.039], [10.067, 4.336, 12.858], [9.985, 2.881, 17.927], [2.242, 7.855, 11.131], [2.854, 7.256, 13.378]]}, "run_times": ["melt and quench of 2 cells with the learned potential PET-MAD, 64 runs (163 atoms): 2,509 to 5,820 s each on 4 vCPUs (AMD EPYC, Intel Xeon).", "r²SCAN relaxation, 128 runs (163 atoms): 96 to 949 s each on 16 vCPUs (AMD EPYC, Intel Xeon).", "HSE06 single point, 4 runs (163 atoms): 372 to 1,101 s each on 16 vCPUs (AMD EPYC, Intel Xeon)."]}